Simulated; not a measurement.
{"formula": "AuIn2", "space_group": "Fm-3m", "property": "a first look at the mean thermal expansion and, from orthorhombic up, each axis's", "method": {"name": "quasi-harmonic phonons in a learned potential, starting from the crystal as relaxed in r²SCAN", "program": "the learned potential PET-OMAD", "settings": {"potential": "PET-OMAD"}, "run_in": "PET-OMAD", "by_quantity": ["bulk modulus: PET-OMAD, Reuss's bound at 300 K, on a structure that the potential relaxed and DFT didn't", "Grüneisen parameter, linear thermal expansion: PET-OMAD, quasi-harmonic to first order, on a structure that the potential relaxed and DFT didn't, at 300 K", "heat capacity: PET-OMAD, quasi-harmonic to first order, at constant pressure, on a structure that the potential relaxed and DFT didn't, at 300 K"], "in_general": "The potential, not DFT, relaxes the crystal, whose phonons are calculated with it pulled and pushed. Grüneisen's relation gives the expansion, at the volume of 0 K. A potential's phonons can change erratically with strain. Which axis expands most is often wrong. The potential gives the forces and stresses. Our own scripts relax the crystal and take its compliance and force constants by finite differences, phonopy interpolates those, and the scripts sum over the modes.", "caveats": ["This first-order formula was chosen here over the full quasi-harmonic one because it matched measured expansions better, and this crystal may have been among those compared."]}, "structure": {"cell": {"a": 6.571}, "sites": [["Au", "4a", 0, 0, 0], ["In", "8c", 0.25, 0.25, 0.25]], "relaxed_in": "r²SCAN", "starting_structure": "a measured one from the Crystallography Open Database"}, "values": {"mean_linear_thermal_expansion_at_300_K_by_a_learned_potential_in_10⁻⁶/K": 21.3, "mean_linear_thermal_expansion_from_300_to_1000_K_by_a_learned_potential_in_10⁻⁶/K": null, "mean_Grüneisen_parameter_at_300_K_by_a_learned_potential": 2.4, "thermal_pressure_coefficient_at_300_K_by_a_learned_potential_in_MPa/K": 4.17, "Reuss_bulk_modulus_at_300_K_by_a_learned_potential_in_GPa": "61.4 (and 66.4 at 0 K without vibrations)", "heat_capacity_at_constant_pressure_at_300_K_by_a_learned_potential_in_J/(K·mol_of_atoms)": 25.6, "thermal_expansion_along_a_at_300_K_by_a_learned_potential_in_10⁻⁶/K": 21.3, "thermal_expansion_along_b_at_300_K_by_a_learned_potential_in_10⁻⁶/K": 21.3, "thermal_expansion_along_c_at_300_K_by_a_learned_potential_in_10⁻⁶/K": 21.3}, "notes_on_the_results": {"notes": ["Thermal expansion, quasi-harmonic to first order, in the learned potential PET-OMAD, which learned PBEsol. The potential itself relaxed the crystal, to 23.30 Å³ per atom, and every value here is for that structure, which DFT didn't relax. The phonons are on a dense mesh, with the crystal pulled and pushed a little. It leaves out electrons, spins, defects, melting and other changes of phase, and any anharmonicity beyond the modes' shift with strain.", "At 300 K the mean linear coefficient is 21.3 × 10⁻⁶/K. The mean coefficient is 18.4 at 100 K, 20.8 at 200 K, 21.4 at 400 K, 21.5 at 500 K and 21.6 at 700 K. By 1000 K its mean length has changed by over 1.7%, beyond which this first-order theory isn't trusted. At face value, and if the crystal stays solid, it gives an average of 21.6 from 300 to 1000 K, which isn't counted as a result. The modes and the stiffness are kept as at 0 K, so a real crystal's coefficient usually rises further when hot.", "At 300 K the coefficient is the mean Grüneisen parameter, 2.40, times the heat capacity, 1.74 J/(K cm³), over three times the bulk modulus, 65.3 GPa by Reuss's bound, all at the volume that zero-point motion gives at 0 K. The first two multiply to the thermal pressure coefficient, by which the pressure rises at fixed volume: 4.17 MPa/K.", "The lowest third of the modes, at 48 cm⁻¹ on average and with 58% of their kinetic energy on Au, have a Grüneisen parameter of 2.21, and add 6.6 × 10⁻⁶/K to the mean coefficient. For the middle third (94 cm⁻¹, 85% on In) those are 2.63 and 7.8, and for the highest (135 cm⁻¹, 73% on In) 2.37 and 6.9.", "Zero-point motion changes the static crystal's volume by +0.43%, and warming to 300 K by a further +1.56%. That takes the bulk modulus from the static crystal's 66.4 GPa to 61.4. The heat capacity at 300 K is 24.5 J/(K·mol of atoms) at constant volume, and 25.6 at constant pressure."]}, "run_times": {"this_calculation": ["The learned potential PET-OMAD, relaxation (3 atoms): 14 s on 4 vCPUs (Intel Xeon).", "The learned potential PET-OMAD, relaxation, and quasi-harmonic phonons in supercells (3-atom unit cell): 31 s on 4 vCPUs (Intel Xeon).", "Together these used 3.0 vCPU-minutes."]}}